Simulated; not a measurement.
{"formula": "SnTe", "space_group": "Fm-3m", "property": "an insulator's gap by GW with its levels iterated, and r²SCAN's screening held", "method": {"name": "evGW₀, starting from the crystal as relaxed in r²SCAN", "program": "VASP 6.6.1; our DFT code", "as_run": ["evGW₀, by VASP on top of our DFT code's G₀W₀, on the structure that r²SCAN relaxed in our DFT code, without spin–orbit coupling or phonons. The levels in G are iterated, while the orbitals and the screening stay r²SCAN's."], "by_quantity": ["band gap, least direct gap: evGW₀"], "in_general": "The quasiparticle levels are put back into the Green's function until they reproduce themselves, while the orbitals and the screening stay r²SCAN's. That suits s and p semiconductors, and fails where r²SCAN's bands are poor. Spin–orbit coupling and phonons are left out. On nine simple solids it missed measured gaps, with phonons' effect removed, by 0.1 eV on average and 0.4 at worst. Our DFT code calculates the first step and VASP the further cycles. Our own scripts extrapolate the first step in plane waves and k-points, add the cycles' change, and interpolate onto denser bands."}, "notes": ["evGW₀, by VASP on top of our DFT code's G₀W₀, on the structure that r²SCAN relaxed in our DFT code, without spin–orbit coupling or phonons. The levels in G are iterated, while the orbitals and the screening stay r²SCAN's.", "Convergence: the first step is our DFT code's, extrapolated in its k-mesh and basis. What the cycles add to it is VASP's, on 27 k-points with the screening cut off at 100 eV. The numerical error is about ±0.09 eV, its largest part from the first step's extrapolations."], "caution": "Some of these results are doubtful; see the notes after them.", "structure": {"cell": {"a": 6.37}, "sites": [["Sn", "4a", 0, 0, 0], ["Te", "4b", 0.5, 0.5, 0.5]], "relaxed_in": "r²SCAN", "starting_structure": "a measured one from the Crystallography Open Database"}, "values": {"band_gap_by_evGW₀_in_eV": 0.32, "least_direct_gap_by_evGW₀_in_eV": 0.32}, "notes_on_the_results": {"notes": ["Band gap by evGW₀: 0.32 eV, direct, at L.", "Between the two edge states r²SCAN gives a gap of 0.13 eV, one step of GW from it gives 0.27 and evGW₀ gives 0.32.", "One step keeps only the share Z of the correction, 0.76 at the top and 0.77 at the bottom, and iterating the levels restores part of the rest.", "So narrow a gap in r²SCAN screens too strongly, which these cycles don't mend. Spin–orbit coupling on Sn and Te can narrow the gap by tenths of an eV or more where their p or d states form a band edge, above all a degenerate one."], "on_the_method": {"caveats": ["So narrow a gap in r²SCAN screens too strongly, which these cycles don't mend.", "The numerical error is about ±0.09 eV, its largest part from the first step's extrapolations."], "uncertainty_of_the_calculation": {"band gap": "0.09 eV"}}}, "run_times": {"this_calculation": ["Our DFT code, G₀W₀@r²SCAN quasiparticle energies with their ground state, 6 runs (2 atoms): from 2 s (2×2×2 k-mesh, 162 bands, 100 eV screening cutoff) to 6.4 min (2×2×2 k-mesh, 2,175 bands, 600 eV screening cutoff) on 4 vCPUs (Intel Xeon), summing to 10 min.", "Our DFT code, r²SCAN single point with band energies (2 atoms, 7×7×7 k-mesh, bands at 13 k-points): 1 s on 4 vCPUs (Intel Xeon)."]}}